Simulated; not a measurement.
{"material": "amorphous Si₀.₇Ti₀.₃O₁.₂₂N₀.₅₂ on GaN", "family": "amorphous insulators on GaN and silicon carbide", "design": {"channel": "GaN", "host": "Si", "guest": "Ti", "share": 0.3, "nitrogen": 0.3}, "what": "one periodic stack of amorphous Si₀.₇Ti₀.₃O₁.₂₂N₀.₅₂ and GaN(0001), with two interfaces", "formula": "Ga120Ti14H18N146O62Si32", "method": "Quenched from the melt with the learned potential PET-MAD, and partly relaxed in r²SCAN with the channel's inner planes held. The barriers use this stack's line-up, HSE06 edges for the channel, and dielectric-dependent PBE0 edges for the vibrating glass. The channel is two mirrored halves, whose backs are capped with hydrogen and face each other across a gap.", "check_against_measurements": {"summary": "Barriers for holes were compared with 18 photoemission values from three groups, mostly of simple oxides on GaN. A change of insulator within one group's values was 0.63 eV off, against 1.03 eV for predicting no change, but among the metal oxides alone it was hardly better than predicting no change. Barriers for electrons failed the same check (1.6 eV off, no better than no change), and oxynitrides, the interface's own dipole and the other properties are unchecked.", "properties": {"barrier for holes": {"bar": "missed, with an error in a change of 0.63 eV, where 0.5 was allowed and predicting no change gives 1.03", "least_change_taken_as_resolved": "0.65 eV"}}, "failed": {"barrier for electrons": "an error in a change of 1.63 eV, against a bar of 0.50 and 1.60 for predicting no change"}}, "known_limit": "Against 12 measured cases on GaN and SiC, ten of this method's conduction edges were within about 0.8 eV, as often high as low. MgO's was about 3 eV too low, and that of an oxide of Al and Ti 1.5 eV too high. So a change in the barrier for electrons between insulators was no better than predicting none.", "caveats": ["By our own rule, a cell is partly crystallised if its cations' strongest Bragg peak is over half a perfect crystal's. Glassy ones have 0.15 to 0.4 of it, and some lie between.", "The hybrid's gaps of these glasses can miss those of real films by about 2 eV either way. Silica's is 9.9 eV against a measured 8.9 (Afanas'ev and Stesmans, 2000), and MgO's barriers on GaN are 2.3 eV for holes and 0.1 for electrons, against a measured 1.2 and 2.8 (Supardan and colleagues, 2019)."], "against_photoemission": "This very pair wasn't compared. In the check's SiO₂ on GaN, the barrier for holes is within 0.1 eV of the median of 2 series of measurements (whose values span 1.2 eV). Nitrogen moves the valence edge, and this design may miss by another amount.", "quench_ps": 13.8, "partly_crystallised": false, "strongest_bragg_peak_of_the_cations": 0.169, "barriers_ev": {"electrons": 2.423, "holes": -0.543}, "r2scan_gap_at_one_k_point_ev": 0.44, "largest_force_left_ev_angstrom": 0.13, "structure_from_learned_potential": {"lattice_angstrom": [[9.567, 5.524, 0.0], [-9.567, 5.524, 0.0], [0.0, 0.0, 48.163]], "sites_fractional": [["Ga", 0.9905, 0.4967, 0.5832], ["Ga", 0.1675, 0.8317, 0.5833], ["Ga", 0.0013, 0.0152, 0.5829], ["Ga", 0.1565, 0.3331, 0.5859], ["Ga", 0.33, 0.6598, 0.5815], ["Ga", 0.3241, 0.1629, 0.5807], ["Ga", 0.4985, 0.4961, 0.5827], ["Ga", 0.668, 0.8337, 0.5819], ["Ga", 0.4942, 0.0013, 0.5803], ["Ga", 0.666, 0.3345, 0.5803], ["Ga", 0.8338, 0.6694, 0.5826], ["Ga", 0.8239, 0.1619, 0.5778], ["N", 0.1628, 0.663, 0.5703], ["N", 0.3283, 0.9971, 0.5677], ["N", 0.1665, 0.1756, 0.5677], ["N", 0.3321, 0.4954, 0.5701], ["N", 0.4982, 0.8334, 0.57], ["N", 0.4954, 0.3309, 0.5698], ["N", 0.6623, 0.6631, 0.5698], ["N", 0.8304, 0.9986, 0.5676], ["N", 0.6596, 0.1643, 0.567], ["N", 0.8298, 0.5027, 0.5681], ["N", 0.0025, 0.8414, 0.5717], ["N", 0.9912, 0.3306, 0.569], ["Ga", 0.1658, 0.6661, 0.529], ["Ga", 0.3323, 0.9995, 0.5278], ["Ga", 0.1664, 0.1684, 0.5283], ["Ga", 0.3327, 0.4981, 0.5291], ["Ga", 0.5002, 0.8335, 0.5286], ["Ga", 0.499, 0.3331, 0.5286], ["Ga", 0.666, 0.6657, 0.5288], ["Ga", 0.8337, 0.9995, 0.5277], ["Ga", 0.6657, 0.1664, 0.5271], ["Ga", 0.8336, 0.5006, 0.5282], ["Ga", 0.001, 0.8352, 0.5296], ["Ga", 0.0004, 0.3338, 0.5286], ["N", 0.0, 0.5, 0.5153], ["N", 0.1667, 0.8333, 0.5153], ["N", 0.0, 0.0, 0.5153], ["N", 0.1667, 0.3333, 0.5153], ["N", 0.3333, 0.6667, 0.5153], ["N", 0.3333, 0.1667, 0.5153], ["N", 0.5, 0.5, 0.5153], ["N", 0.6667, 0.8333, 0.5153], ["N", 0.5, 0.0, 0.5153], ["N", 0.6667, 0.3333, 0.5153], ["N", 0.8333, 0.6667, 0.5153], ["N", 0.8333, 0.1667, 0.5153], ["Ga", 0.0, 0.5, 0.4747], ["Ga", 0.1667, 0.8333, 0.4747], ["Ga", 0.0, 0.0, 0.4747], ["Ga", 0.1667, 0.3333, 0.4747], ["Ga", 0.3333, 0.6667, 0.4747], ["Ga", 0.3333, 0.1667, 0.4747], ["Ga", 0.5, 0.5, 0.4747], ["Ga", 0.6667, 0.8333, 0.4747], ["Ga", 0.5, 0.0, 0.4747], ["Ga", 0.6667, 0.3333, 0.4747], ["Ga", 0.8333, 0.6667, 0.4747], ["Ga", 0.8333, 0.1667, 0.4747], ["N", 0.1667, 0.6667, 0.4614], ["N", 0.3333, 1.0, 0.4614], ["N", 0.1667, 0.1667, 0.4614], ["N", 0.3333, 0.5, 0.4614], ["N", 0.5, 0.8333, 0.4614], ["N", 0.5, 0.3333, 0.4614], ["N", 0.6667, 0.6667, 0.4614], ["N", 0.8333, 1.0, 0.4614], ["N", 0.6667, 0.1667, 0.4614], ["N", 0.8333, 0.5, 0.4614], ["N", 0.0, 0.8333, 0.4614], ["N", 1.0, 0.3333, 0.4614], ["Ga", 0.1667, 0.6667, 0.4208], ["Ga", 0.3333, 1.0, 0.4208], ["Ga", 0.1667, 0.1667, 0.4208], ["Ga", 0.3333, 0.5, 0.4208], ["Ga", 0.5, 0.8333, 0.4208], ["Ga", 0.5, 0.3333, 0.4208], ["Ga", 0.6667, 0.6667, 0.4208], ["Ga", 0.8333, 1.0, 0.4208], ["Ga", 0.6667, 0.1667, 0.4208], ["Ga", 0.8333, 0.5, 0.4208], ["Ga", 0.0, 0.8333, 0.4208], ["Ga", 1.0, 0.3333, 0.4208], ["N", 0.0, 0.5, 0.4075], ["N", 0.1667, 0.8333, 0.4075], ["N", 0.0, 0.0, 0.4075], ["N", 0.1667, 0.3333, 0.4075], ["N", 0.3333, 0.6667, 0.4075], ["N", 0.3333, 0.1667, 0.4075], ["N", 0.5, 0.5, 0.4075], ["N", 0.6667, 0.8333, 0.4075], ["N", 0.5, 0.0, 0.4075], ["N", 0.6667, 0.3333, 0.4075], ["N", 0.8333, 0.6667, 0.4075], ["N", 0.8333, 0.1667, 0.4075], ["Ga", 0.0, 0.5, 0.3669], ["Ga", 0.1667, 0.8333, 0.3669], ["Ga", 0.0, 0.0, 0.3669], ["Ga", 0.1667, 0.3333, 0.3669], ["Ga", 0.3333, 0.6667, 0.3669], ["Ga", 0.3333, 0.1667, 0.3669], ["Ga", 0.5, 0.5, 0.3669], ["Ga", 0.6667, 0.8333, 0.3669], ["Ga", 0.5, 0.0, 0.3669], ["Ga", 0.6667, 0.3333, 0.3669], ["Ga", 0.8333, 0.6667, 0.3669], ["Ga", 0.8333, 0.1667, 0.3669], ["N", 0.1667, 0.6667, 0.3536], ["N", 0.3333, 1.0, 0.3536], ["N", 0.1667, 0.1667, 0.3536], ["N", 0.3333, 0.5, 0.3536], ["N", 0.5, 0.8333, 0.3536], ["N", 0.5, 0.3333, 0.3536], ["N", 0.6667, 0.6667, 0.3536], ["N", 0.8333, 1.0, 0.3536], ["N", 0.6667, 0.1667, 0.3536], ["N", 0.8333, 0.5, 0.3536], ["N", 0.0, 0.8333, 0.3536], ["N", 1.0, 0.3333, 0.3536], ["H", 0.3333, 1.0, 0.3324], ["H", 0.1667, 0.1667, 0.3324], ["H", 0.3333, 0.5, 0.3324], ["H", 0.5, 0.8333, 0.3324], ["H", 0.6667, 0.6667, 0.3324], ["H", 0.6667, 0.1667, 0.3324], ["H", 0.8333, 0.5, 0.3324], ["H", 0.0, 0.8333, 0.3324], ["H", 1.0, 0.3333, 0.3324], ["Ga", 0.003, 0.4908, 0.9988], ["Ga", 0.1624, 0.827, 0.001], ["Ga", 0.0012, 0.9964, 0.0017], ["Ga", 0.1658, 0.329, 0.0015], ["Ga", 0.3327, 0.6702, 0.001], ["Ga", 0.3357, 0.1711, 0.0008], ["Ga", 0.5075, 0.5047, 0.9977], ["Ga", 0.6649, 0.8332, 0.9991], ["Ga", 0.4995, 0.9958, 0.998], ["Ga", 0.6666, 0.3307, 0.0059], ["Ga", 0.8326, 0.6681, 0.0014], ["Ga", 0.835, 0.1656, 0.9992], ["N", 0.1601, 0.6617, 0.0145], ["N", 0.331, 0.9984, 0.011], ["N", 0.1677, 0.166, 0.0147], ["N", 0.3346, 0.4991, 0.0111], ["N", 0.5001, 0.8335, 0.0141], ["N", 0.5023, 0.3353, 0.0137], ["N", 0.6687, 0.6681, 0.0143], ["N", 0.8344, 0.9997, 0.0128], ["N", 0.6675, 0.1646, 0.0133], ["N", 0.8364, 0.4993, 0.0111], ["N", 0.9993, 0.8287, 0.0147], ["N", 0.0011, 0.329, 0.0144], ["Ga", 0.1658, 0.6659, 0.0544], ["Ga", 0.3336, 0.9996, 0.0532], ["Ga", 0.1665, 0.1666, 0.0547], ["Ga", 0.334, 0.5003, 0.0533], ["Ga", 0.5006, 0.8336, 0.0539], ["Ga", 0.4992, 0.3342, 0.0546], ["Ga", 0.6665, 0.6674, 0.0541], ["Ga", 0.8329, 0.9997, 0.0536], ["Ga", 0.6668, 0.1645, 0.0543], ["Ga", 0.8357, 0.5015, 0.0541], ["Ga", 0.0003, 0.833, 0.0548], ["Ga", 1.0, 0.3327, 0.0544], ["N", 0.0, 0.5, 0.0672], ["N", 0.1667, 0.8333, 0.0672], ["N", 0.0, 0.0, 0.0672], ["N", 0.1667, 0.3333, 0.0672], ["N", 0.3333, 0.6667, 0.0672], ["N", 0.3333, 0.1667, 0.0672], ["N", 0.5, 0.5, 0.0672], ["N", 0.6667, 0.8333, 0.0672], ["N", 0.5, 0.0, 0.0672], ["N", 0.6667, 0.3333, 0.0672], ["N", 0.8333, 0.6667, 0.0672], ["N", 0.8333, 0.1667, 0.0672], ["Ga", 0.0, 0.5, 0.1078], ["Ga", 0.1667, 0.8333, 0.1078], ["Ga", 0.0, 0.0, 0.1078], ["Ga", 0.1667, 0.3333, 0.1078], ["Ga", 0.3333, 0.6667, 0.1078], ["Ga", 0.3333, 0.1667, 0.1078], ["Ga", 0.5, 0.5, 0.1078], ["Ga", 0.6667, 0.8333, 0.1078], ["Ga", 0.5, 0.0, 0.1078], ["Ga", 0.6667, 0.3333, 0.1078], ["Ga", 0.8333, 0.6667, 0.1078], ["Ga", 0.8333, 0.1667, 0.1078], ["N", 0.1667, 0.6667, 0.1211], ["N", 0.3333, 1.0, 0.1211], ["N", 0.1667, 0.1667, 0.1211], ["N", 0.3333, 0.5, 0.1211], ["N", 0.5, 0.8333, 0.1211], ["N", 0.5, 0.3333, 0.1211], ["N", 0.6667, 0.6667, 0.1211], ["N", 0.8333, 1.0, 0.1211], ["N", 0.6667, 0.1667, 0.1211], ["N", 0.8333, 0.5, 0.1211], ["N", 0.0, 0.8333, 0.1211], ["N", 1.0, 0.3333, 0.1211], ["Ga", 0.1667, 0.6667, 0.1618], ["Ga", 0.3333, 1.0, 0.1618], ["Ga", 0.1667, 0.1667, 0.1618], ["Ga", 0.3333, 0.5, 0.1618], ["Ga", 0.5, 0.8333, 0.1618], ["Ga", 0.5, 0.3333, 0.1618], ["Ga", 0.6667, 0.6667, 0.1618], ["Ga", 0.8333, 1.0, 0.1618], ["Ga", 0.6667, 0.1667, 0.1618], ["Ga", 0.8333, 0.5, 0.1618], ["Ga", 0.0, 0.8333, 0.1618], ["Ga", 1.0, 0.3333, 0.1618], ["N", 0.0, 0.5, 0.1751], ["N", 0.1667, 0.8333, 0.1751], ["N", 0.0, 0.0, 0.1751], ["N", 0.1667, 0.3333, 0.1751], ["N", 0.3333, 0.6667, 0.1751], ["N", 0.3333, 0.1667, 0.1751], ["N", 0.5, 0.5, 0.1751], ["N", 0.6667, 0.8333, 0.1751], ["N", 0.5, 0.0, 0.1751], ["N", 0.6667, 0.3333, 0.1751], ["N", 0.8333, 0.6667, 0.1751], ["N", 0.8333, 0.1667, 0.1751], ["Ga", 0.0, 0.5, 0.2157], ["Ga", 0.1667, 0.8333, 0.2157], ["Ga", 0.0, 0.0, 0.2157], ["Ga", 0.1667, 0.3333, 0.2157], ["Ga", 0.3333, 0.6667, 0.2157], ["Ga", 0.3333, 0.1667, 0.2157], ["Ga", 0.5, 0.5, 0.2157], ["Ga", 0.6667, 0.8333, 0.2157], ["Ga", 0.5, 0.0, 0.2157], ["Ga", 0.6667, 0.3333, 0.2157], ["Ga", 0.8333, 0.6667, 0.2157], ["Ga", 0.8333, 0.1667, 0.2157], ["N", 0.1667, 0.6667, 0.229], ["N", 0.3333, 1.0, 0.229], ["N", 0.1667, 0.1667, 0.229], ["N", 0.3333, 0.5, 0.229], ["N", 0.5, 0.8333, 0.229], ["N", 0.5, 0.3333, 0.229], ["N", 0.6667, 0.6667, 0.229], ["N", 0.8333, 1.0, 0.229], ["N", 0.6667, 0.1667, 0.229], ["N", 0.8333, 0.5, 0.229], ["N", 0.0, 0.8333, 0.229], ["N", 1.0, 0.3333, 0.229], ["H", 0.3333, 1.0, 0.2502], ["H", 0.1667, 0.1667, 0.2502], ["H", 0.3333, 0.5, 0.2502], ["H", 0.5, 0.8333, 0.2502], ["H", 0.6667, 0.6667, 0.2502], ["H", 0.6667, 0.1667, 0.2502], ["H", 0.8333, 0.5, 0.2502], ["H", 0.0, 0.8333, 0.2502], ["H", 1.0, 0.3333, 0.2502], ["O", 0.7251, 0.8515, 0.6178], ["N", 0.7171, 0.0351, 0.9151], ["Si", 0.3208, 0.647, 0.9071], ["O", 0.22, 0.1788, 0.7663], ["Ti", 0.5308, 0.0496, 0.7374], ["Si", 0.7276, 0.5971, 0.6433], ["N", 0.4625, 0.3508, 0.7451], ["O", 0.7615, 0.1177, 0.6185], ["N", 0.1626, 0.5452, 0.826], ["O", 0.3414, 0.7422, 0.6723], ["O", 0.8139, 0.2873, 0.7981], ["O", 0.6323, 0.3687, 0.8567], ["O", 0.9427, 0.7101, 0.7338], ["Ti", 0.2879, 0.5266, 0.6501], ["O", 0.6595, 0.1922, 0.6647], ["N", 0.8647, 0.0058, 0.6624], ["Si", 0.6221, 0.3723, 0.7401], ["N", 0.4141, 0.5201, 0.6725], ["N", 0.4422, 0.7439, 0.8153], ["Si", 0.4928, 0.8344, 0.6888], ["O", 0.981, 0.4957, 0.8702], ["Si", 0.1715, 0.1466, 0.9513], ["N", 0.4072, 0.0773, 0.7608], ["Si", 0.3378, 0.1746, 0.7475], ["O", 0.9714, 0.9396, 0.7087], ["Ti", 0.015, 0.3328, 0.7272], ["N", 0.151, 0.1226, 0.6689], ["O", 0.9391, 0.4817, 0.6203], ["Ti", 0.4119, 0.4116, 0.9327], ["O", 0.1865, 0.6626, 0.9181], ["O", 0.8654, 0.2068, 0.9623], ["O", 0.5297, 0.0136, 0.9615], ["O", 0.721, 0.7157, 0.6625], ["O", 0.4624, 0.79, 0.9123], ["O", 0.265, 0.6963, 0.7795], ["O", 0.862, 0.1704, 0.8674], ["O", 0.0965, 0.7661, 0.9593], ["O", 0.0172, 0.2967, 0.9139], ["O", 0.4613, 0.9382, 0.7076], ["O", 0.8427, 0.6669, 0.6201], ["O", 0.7227, 0.4852, 0.7146], ["N", 0.483, 0.0216, 0.622], ["O", 0.1289, 0.3652, 0.8636], ["Si", 0.2603, 0.7085, 0.8139], ["Si", 0.9972, 0.8376, 0.9468], ["N", 0.8418, 0.6602, 0.8709], ["O", 0.8987, 0.2208, 0.753], ["Si", 0.7213, 0.8545, 0.6512], ["O", 0.1982, 0.4118, 0.7352], ["O", 0.1235, 0.9748, 0.8178], ["Si", 0.0103, 0.2337, 0.8822], ["O", 0.2051, 0.1288, 0.9194], ["Ti", 0.4626, 0.0974, 0.7998], ["Si", 0.1575, 0.6515, 0.9504], ["Ti", 0.6425, 0.3233, 0.6844], ["N", 0.0461, 0.4818, 0.9602], ["Si", 0.2445, 0.9874, 0.8396], ["Ti", 0.721, 0.9966, 0.8797], ["O", 0.3262, 0.5166, 0.9214], ["Si", 0.3179, 0.0002, 0.6319], ["O", 0.7888, 0.8744, 0.8768], ["Si", 0.4947, 0.9058, 0.8276], ["O", 0.5652, 0.9498, 0.8571], ["O", 0.8434, 0.7178, 0.9612], ["O", 0.4144, 0.395, 0.8354], ["O", 0.1242, 0.5115, 0.6647], ["Si", 0.9934, 0.0637, 0.6877], ["Si", 0.2965, 0.1294, 0.6824], ["Ti", 0.0717, 0.0653, 0.7928], ["Si", 0.1775, 0.1746, 0.634], ["N", 0.3099, 0.8782, 0.8265], ["N", 0.5855, 0.0334, 0.8023], ["Si", 0.6214, 0.8094, 0.7405], ["N", 0.6089, 0.2296, 0.7213], ["O", 0.7617, 0.801, 0.7431], ["Si", 0.924, 0.8478, 0.7376], ["Si", 0.6436, 0.1625, 0.6315], ["N", 0.2946, 0.3479, 0.6315], ["Si", 0.8973, 0.1269, 0.6373], ["N", 0.9848, 0.8662, 0.9124], ["O", 0.2314, 0.8363, 0.6217], ["O", 0.5819, 0.7883, 0.7075], ["N", 0.5849, 0.8836, 0.6582], ["N", 0.4863, 0.6703, 0.7554], ["O", 0.129, 0.2741, 0.9595], ["Si", 0.3955, 0.661, 0.7842], ["Ti", 0.3628, 0.4587, 0.7531], ["O", 0.6445, 0.9662, 0.7503], ["Ti", 0.8239, 0.5084, 0.857], ["O", 0.1451, 0.4452, 0.6156], ["O", 0.9967, 0.1958, 0.7028], ["Si", 0.871, 0.5424, 0.7345], ["N", 0.2616, 0.0994, 0.6176], ["N", 0.6596, 0.8198, 0.9607], ["N", 0.0576, 0.9907, 0.9647], ["O", 0.3293, 0.2311, 0.9642], ["O", 0.7316, 0.4796, 0.6631], ["O", 0.8876, 0.0513, 0.7961], ["Ti", 0.7871, 0.1211, 0.7836], ["Si", 0.6771, 0.6864, 0.9488], ["Ti", 0.2532, 0.4027, 0.8245], ["O", 0.289, 0.1153, 0.7152], ["O", 0.3878, 0.6727, 0.6196], ["O", 0.4489, 0.2846, 0.672], ["O", 0.5676, 0.4973, 0.6285], ["N", 0.5574, 0.5263, 0.9604], ["O", 0.9607, 0.4736, 0.7238], ["Si", 0.4372, 0.4124, 0.652], ["O", 0.6543, 0.2964, 0.6171], ["Si", 0.761, 0.4002, 0.7965], ["O", 0.5857, 0.3108, 0.8041], ["Ti", 0.5845, 0.9174, 0.9381], ["O", 0.7033, 0.6865, 0.9161], ["Si", 0.8242, 0.7663, 0.8923], ["Ti", 0.4185, 0.8255, 0.6385], ["Si", 0.0261, 0.4323, 0.6384], ["O", 0.187, 0.974, 0.8716], ["O", 0.1389, 0.2337, 0.8135], ["O", 0.0089, 0.9312, 0.7643], ["N", 0.7612, 0.4523, 0.7625], ["Si", 0.1272, 0.5166, 0.86], ["O", 0.2761, 0.6248, 0.8747], ["O", 0.9412, 0.2751, 0.6511], ["Si", 0.5018, 0.3135, 0.8363], ["N", 0.3926, 0.1388, 0.8335], ["O", 0.4846, 0.3835, 0.9065], ["O", 0.3057, 0.7202, 0.9664], ["Si", 0.0056, 0.3187, 0.9468], ["O", 0.8401, 0.5258, 0.8176], ["O", 0.0536, 0.1132, 0.8804], ["N", 0.0248, 0.1335, 0.616], ["N", 0.3246, 0.4813, 0.7887], ["Si", 0.1074, 0.017, 0.8948], ["O", 0.3238, 0.0153, 0.6659]]}, "structure_after_r2scan": {"lattice_angstrom": [[9.567, 5.524, 0.0], [-9.567, 5.524, 0.0], [0.0, 0.0, 48.163]], "sites_fractional": [["Ga", 0.9926, 0.4974, 0.5833], ["Ga", 0.1694, 0.8319, 0.5839], ["Ga", 0.0031, 0.0154, 0.5835], ["Ga", 0.1567, 0.331, 0.5858], ["Ga", 0.3312, 0.6588, 0.5822], ["Ga", 0.3255, 0.1617, 0.581], ["Ga", 0.4991, 0.4953, 0.5832], ["Ga", 0.6704, 0.8335, 0.5825], ["Ga", 0.4958, 0.001, 0.5811], ["Ga", 0.6675, 0.334, 0.5808], ["Ga", 0.8354, 0.6695, 0.5831], ["Ga", 0.8249, 0.1617, 0.5784], ["N", 0.1648, 0.6633, 0.5704], ["N", 0.3305, 0.9966, 0.5678], ["N", 0.1683, 0.1744, 0.5676], ["N", 0.3332, 0.4949, 0.5701], ["N", 0.5001, 0.8332, 0.5703], ["N", 0.497, 0.3306, 0.57], ["N", 0.6638, 0.6629, 0.57], ["N", 0.8324, 0.9992, 0.5678], ["N", 0.6609, 0.1638, 0.5672], ["N", 0.831, 0.5026, 0.5684], ["N", 0.0044, 0.8417, 0.5718], ["N", 0.9919, 0.3304, 0.569], ["Ga", 0.1662, 0.6664, 0.5292], ["Ga", 0.3326, 0.9993, 0.5281], ["Ga", 0.1666, 0.1683, 0.5284], ["Ga", 0.333, 0.4982, 0.5293], ["Ga", 0.5004, 0.8336, 0.5291], ["Ga", 0.4992, 0.3332, 0.5288], ["Ga", 0.6662, 0.6657, 0.5291], ["Ga", 0.8339, 0.9996, 0.528], ["Ga", 0.6657, 0.1662, 0.5275], ["Ga", 0.8336, 0.5007, 0.5285], ["Ga", 0.0013, 0.8354, 0.5299], ["Ga", 0.0003, 0.3337, 0.5288], ["N", 0.0, 0.5, 0.5153], ["N", 0.1667, 0.8333, 0.5153], ["N", 0.0, 0.0, 0.5153], ["N", 0.1667, 0.3333, 0.5153], ["N", 0.3333, 0.6667, 0.5153], ["N", 0.3333, 0.1667, 0.5153], ["N", 0.5, 0.5, 0.5153], ["N", 0.6667, 0.8333, 0.5153], ["N", 0.5, 0.0, 0.5153], ["N", 0.6667, 0.3333, 0.5153], ["N", 0.8333, 0.6667, 0.5153], ["N", 0.8333, 0.1667, 0.5153], ["Ga", 0.0, 0.5, 0.4747], ["Ga", 0.1667, 0.8333, 0.4747], ["Ga", 0.0, 0.0, 0.4747], ["Ga", 0.1667, 0.3333, 0.4747], ["Ga", 0.3333, 0.6667, 0.4747], ["Ga", 0.3333, 0.1667, 0.4747], ["Ga", 0.5, 0.5, 0.4747], ["Ga", 0.6667, 0.8333, 0.4747], ["Ga", 0.5, 0.0, 0.4747], ["Ga", 0.6667, 0.3333, 0.4747], ["Ga", 0.8333, 0.6667, 0.4747], ["Ga", 0.8333, 0.1667, 0.4747], ["N", 0.1667, 0.6667, 0.4614], ["N", 0.3333, 1.0, 0.4614], ["N", 0.1667, 0.1667, 0.4614], ["N", 0.3333, 0.5, 0.4614], ["N", 0.5, 0.8333, 0.4614], ["N", 0.5, 0.3333, 0.4614], ["N", 0.6667, 0.6667, 0.4614], ["N", 0.8333, 1.0, 0.4614], ["N", 0.6667, 0.1667, 0.4614], ["N", 0.8333, 0.5, 0.4614], ["N", 0.0, 0.8333, 0.4614], ["N", 1.0, 0.3333, 0.4614], ["Ga", 0.1667, 0.6667, 0.4208], ["Ga", 0.3333, 1.0, 0.4208], ["Ga", 0.1667, 0.1667, 0.4208], ["Ga", 0.3333, 0.5, 0.4208], ["Ga", 0.5, 0.8333, 0.4208], ["Ga", 0.5, 0.3333, 0.4208], ["Ga", 0.6667, 0.6667, 0.4208], ["Ga", 0.8333, 1.0, 0.4208], ["Ga", 0.6667, 0.1667, 0.4208], ["Ga", 0.8333, 0.5, 0.4208], ["Ga", 0.0, 0.8333, 0.4208], ["Ga", 1.0, 0.3333, 0.4208], ["N", 0.0, 0.5, 0.4075], ["N", 0.1667, 0.8333, 0.4075], ["N", 0.0, 0.0, 0.4075], ["N", 0.1667, 0.3333, 0.4075], ["N", 0.3333, 0.6667, 0.4075], ["N", 0.3333, 0.1667, 0.4075], ["N", 0.5, 0.5, 0.4075], ["N", 0.6667, 0.8333, 0.4075], ["N", 0.5, 0.0, 0.4075], ["N", 0.6667, 0.3333, 0.4075], ["N", 0.8333, 0.6667, 0.4075], ["N", 0.8333, 0.1667, 0.4075], ["Ga", 0.0, 0.5, 0.3669], ["Ga", 0.1667, 0.8333, 0.3669], ["Ga", 0.0, 0.0, 0.3669], ["Ga", 0.1667, 0.3333, 0.3669], ["Ga", 0.3333, 0.6667, 0.3669], ["Ga", 0.3333, 0.1667, 0.3669], ["Ga", 0.5, 0.5, 0.3669], ["Ga", 0.6667, 0.8333, 0.3669], ["Ga", 0.5, 0.0, 0.3669], ["Ga", 0.6667, 0.3333, 0.3669], ["Ga", 0.8333, 0.6667, 0.3669], ["Ga", 0.8333, 0.1667, 0.3669], ["N", 0.1667, 0.6667, 0.3536], ["N", 0.3333, 1.0, 0.3536], ["N", 0.1667, 0.1667, 0.3536], ["N", 0.3333, 0.5, 0.3536], ["N", 0.5, 0.8333, 0.3536], ["N", 0.5, 0.3333, 0.3536], ["N", 0.6667, 0.6667, 0.3536], ["N", 0.8333, 1.0, 0.3536], ["N", 0.6667, 0.1667, 0.3536], ["N", 0.8333, 0.5, 0.3536], ["N", 0.0, 0.8333, 0.3536], ["N", 1.0, 0.3333, 0.3536], ["H", 0.3333, 1.0, 0.3324], ["H", 0.1667, 0.1667, 0.3324], ["H", 0.3333, 0.5, 0.3324], ["H", 0.5, 0.8333, 0.3324], ["H", 0.6667, 0.6667, 0.3324], ["H", 0.6667, 0.1667, 0.3324], ["H", 0.8333, 0.5, 0.3324], ["H", 0.0, 0.8333, 0.3324], ["H", 1.0, 0.3333, 0.3324], ["Ga", 0.0045, 0.4925, 0.9986], ["Ga", 0.1636, 0.8278, 0.0004], ["Ga", 0.0022, 0.9974, 0.0015], ["Ga", 0.1661, 0.33, 0.0012], ["Ga", 0.3341, 0.6715, 0.001], ["Ga", 0.3358, 0.1721, 0.0007], ["Ga", 0.509, 0.5061, 0.9971], ["Ga", 0.6657, 0.8333, 0.9988], ["Ga", 0.5009, 0.9968, 0.9979], ["Ga", 0.667, 0.3317, 0.0049], ["Ga", 0.8337, 0.6697, 0.0008], ["Ga", 0.8354, 0.1673, 0.999], ["N", 0.1611, 0.663, 0.0145], ["N", 0.332, 0.9997, 0.0111], ["N", 0.1683, 0.1673, 0.0148], ["N", 0.3357, 0.5002, 0.0111], ["N", 0.5015, 0.8346, 0.0142], ["N", 0.5029, 0.3362, 0.0135], ["N", 0.67, 0.6685, 0.0143], ["N", 0.8356, 0.0013, 0.0127], ["N", 0.6685, 0.1664, 0.0134], ["N", 0.837, 0.5005, 0.0111], ["N", 0.0006, 0.8297, 0.0145], ["N", 0.0021, 0.3308, 0.0145], ["Ga", 0.1658, 0.6661, 0.0542], ["Ga", 0.3334, 0.9995, 0.0529], ["Ga", 0.1664, 0.1669, 0.0545], ["Ga", 0.3341, 0.5003, 0.0529], ["Ga", 0.5008, 0.8338, 0.0538], ["Ga", 0.4995, 0.3344, 0.0542], ["Ga", 0.6667, 0.6674, 0.0538], ["Ga", 0.8331, 0.9999, 0.0532], ["Ga", 0.667, 0.165, 0.054], ["Ga", 0.8356, 0.5016, 0.0537], ["Ga", 0.0003, 0.833, 0.0544], ["Ga", 0.0002, 0.3329, 0.0541], ["N", 0.0, 0.5, 0.0672], ["N", 0.1667, 0.8333, 0.0672], ["N", 0.0, 0.0, 0.0672], ["N", 0.1667, 0.3333, 0.0672], ["N", 0.3333, 0.6667, 0.0672], ["N", 0.3333, 0.1667, 0.0672], ["N", 0.5, 0.5, 0.0672], ["N", 0.6667, 0.8333, 0.0672], ["N", 0.5, 0.0, 0.0672], ["N", 0.6667, 0.3333, 0.0672], ["N", 0.8333, 0.6667, 0.0672], ["N", 0.8333, 0.1667, 0.0672], ["Ga", 0.0, 0.5, 0.1078], ["Ga", 0.1667, 0.8333, 0.1078], ["Ga", 0.0, 0.0, 0.1078], ["Ga", 0.1667, 0.3333, 0.1078], ["Ga", 0.3333, 0.6667, 0.1078], ["Ga", 0.3333, 0.1667, 0.1078], ["Ga", 0.5, 0.5, 0.1078], ["Ga", 0.6667, 0.8333, 0.1078], ["Ga", 0.5, 0.0, 0.1078], ["Ga", 0.6667, 0.3333, 0.1078], ["Ga", 0.8333, 0.6667, 0.1078], ["Ga", 0.8333, 0.1667, 0.1078], ["N", 0.1667, 0.6667, 0.1211], ["N", 0.3333, 1.0, 0.1211], ["N", 0.1667, 0.1667, 0.1211], ["N", 0.3333, 0.5, 0.1211], ["N", 0.5, 0.8333, 0.1211], ["N", 0.5, 0.3333, 0.1211], ["N", 0.6667, 0.6667, 0.1211], ["N", 0.8333, 1.0, 0.1211], ["N", 0.6667, 0.1667, 0.1211], ["N", 0.8333, 0.5, 0.1211], ["N", 0.0, 0.8333, 0.1211], ["N", 1.0, 0.3333, 0.1211], ["Ga", 0.1667, 0.6667, 0.1618], ["Ga", 0.3333, 1.0, 0.1618], ["Ga", 0.1667, 0.1667, 0.1618], ["Ga", 0.3333, 0.5, 0.1618], ["Ga", 0.5, 0.8333, 0.1618], ["Ga", 0.5, 0.3333, 0.1618], ["Ga", 0.6667, 0.6667, 0.1618], ["Ga", 0.8333, 1.0, 0.1618], ["Ga", 0.6667, 0.1667, 0.1618], ["Ga", 0.8333, 0.5, 0.1618], ["Ga", 0.0, 0.8333, 0.1618], ["Ga", 1.0, 0.3333, 0.1618], ["N", 0.0, 0.5, 0.1751], ["N", 0.1667, 0.8333, 0.1751], ["N", 0.0, 0.0, 0.1751], ["N", 0.1667, 0.3333, 0.1751], ["N", 0.3333, 0.6667, 0.1751], ["N", 0.3333, 0.1667, 0.1751], ["N", 0.5, 0.5, 0.1751], ["N", 0.6667, 0.8333, 0.1751], ["N", 0.5, 0.0, 0.1751], ["N", 0.6667, 0.3333, 0.1751], ["N", 0.8333, 0.6667, 0.1751], ["N", 0.8333, 0.1667, 0.1751], ["Ga", 0.0, 0.5, 0.2157], ["Ga", 0.1667, 0.8333, 0.2157], ["Ga", 0.0, 0.0, 0.2157], ["Ga", 0.1667, 0.3333, 0.2157], ["Ga", 0.3333, 0.6667, 0.2157], ["Ga", 0.3333, 0.1667, 0.2157], ["Ga", 0.5, 0.5, 0.2157], ["Ga", 0.6667, 0.8333, 0.2157], ["Ga", 0.5, 0.0, 0.2157], ["Ga", 0.6667, 0.3333, 0.2157], ["Ga", 0.8333, 0.6667, 0.2157], ["Ga", 0.8333, 0.1667, 0.2157], ["N", 0.1667, 0.6667, 0.229], ["N", 0.3333, 1.0, 0.229], ["N", 0.1667, 0.1667, 0.229], ["N", 0.3333, 0.5, 0.229], ["N", 0.5, 0.8333, 0.229], ["N", 0.5, 0.3333, 0.229], ["N", 0.6667, 0.6667, 0.229], ["N", 0.8333, 1.0, 0.229], ["N", 0.6667, 0.1667, 0.229], ["N", 0.8333, 0.5, 0.229], ["N", 0.0, 0.8333, 0.229], ["N", 1.0, 0.3333, 0.229], ["H", 0.3333, 1.0, 0.2502], ["H", 0.1667, 0.1667, 0.2502], ["H", 0.3333, 0.5, 0.2502], ["H", 0.5, 0.8333, 0.2502], ["H", 0.6667, 0.6667, 0.2502], ["H", 0.6667, 0.1667, 0.2502], ["H", 0.8333, 0.5, 0.2502], ["H", 0.0, 0.8333, 0.2502], ["H", 1.0, 0.3333, 0.2502], ["O", 0.7323, 0.8551, 0.618], ["N", 0.7215, 0.0353, 0.9154], ["Si", 0.3277, 0.645, 0.9071], ["O", 0.231, 0.182, 0.7675], ["Ti", 0.544, 0.0564, 0.7383], ["Si", 0.7382, 0.5997, 0.6441], ["N", 0.4729, 0.3582, 0.7455], ["O", 0.7674, 0.121, 0.619], ["N", 0.1693, 0.5505, 0.8263], ["O", 0.3493, 0.7511, 0.6729], ["O", 0.821, 0.2917, 0.7984], ["O", 0.6434, 0.3778, 0.8574], ["O", 0.9541, 0.7161, 0.734], ["Ti", 0.2954, 0.5236, 0.6495], ["O", 0.6658, 0.1923, 0.6653], ["N", 0.8726, 0.0102, 0.6627], ["Si", 0.6328, 0.3797, 0.7407], ["N", 0.4241, 0.5263, 0.6724], ["N", 0.4497, 0.7495, 0.8165], ["Si", 0.5007, 0.8409, 0.6898], ["O", 0.9899, 0.5004, 0.8714], ["Si", 0.1721, 0.151, 0.9513], ["N", 0.4236, 0.0884, 0.761], ["Si", 0.3487, 0.1821, 0.7481], ["O", 0.982, 0.9458, 0.7091], ["Ti", 0.0259, 0.3384, 0.7283], ["N", 0.1592, 0.1287, 0.6693], ["O", 0.9475, 0.4868, 0.6204], ["Ti", 0.4177, 0.4095, 0.9322], ["O", 0.1953, 0.665, 0.9181], ["O", 0.8645, 0.2112, 0.9625], ["O", 0.5352, 0.0174, 0.9618], ["O", 0.7323, 0.72, 0.6629], ["O", 0.4707, 0.7863, 0.9126], ["O", 0.2758, 0.7029, 0.7801], ["O", 0.8635, 0.1743, 0.8675], ["O", 0.1006, 0.7688, 0.959], ["O", 0.0181, 0.2979, 0.914], ["O", 0.4725, 0.9474, 0.7081], ["O", 0.8509, 0.6709, 0.6203], ["O", 0.7336, 0.4904, 0.715], ["N", 0.4875, 0.0223, 0.6227], ["O", 0.1325, 0.3667, 0.8637], ["Si", 0.2682, 0.7142, 0.8145], ["Si", 0.0012, 0.8412, 0.9464], ["N", 0.8547, 0.6682, 0.8708], ["O", 0.9099, 0.2258, 0.7538], ["Si", 0.7303, 0.8576, 0.6516], ["O", 0.2097, 0.416, 0.7359], ["O", 0.133, 0.9806, 0.8185], ["Si", 0.0122, 0.2372, 0.882], ["O", 0.2089, 0.1381, 0.9195], ["Ti", 0.4753, 0.1087, 0.8004], ["Si", 0.1615, 0.6538, 0.95], ["Ti", 0.6545, 0.3269, 0.6855], ["N", 0.048, 0.485, 0.9601], ["Si", 0.2558, 0.9952, 0.84], ["Ti", 0.7245, 0.9989, 0.8795], ["O", 0.3288, 0.5135, 0.9222], ["Si", 0.3218, 0.0002, 0.6326], ["O", 0.7929, 0.8777, 0.8766], ["Si", 0.5011, 0.9118, 0.8283], ["O", 0.5665, 0.9545, 0.8583], ["O", 0.8483, 0.7211, 0.9612], ["O", 0.425, 0.4036, 0.8361], ["O", 0.1357, 0.5184, 0.6641], ["Si", 0.0019, 0.0695, 0.6884], ["Si", 0.3045, 0.1343, 0.683], ["Ti", 0.081, 0.0697, 0.7934], ["Si", 0.1855, 0.178, 0.6345], ["N", 0.3189, 0.8849, 0.8271], ["N", 0.5923, 0.0393, 0.803], ["Si", 0.6314, 0.8145, 0.741], ["N", 0.6207, 0.2373, 0.7216], ["O", 0.7711, 0.8049, 0.7428], ["Si", 0.9339, 0.8529, 0.738], ["Si", 0.6481, 0.1637, 0.6323], ["N", 0.3048, 0.3514, 0.6319], ["Si", 0.9043, 0.1311, 0.6378], ["N", 0.99, 0.8734, 0.9124], ["O", 0.2348, 0.8374, 0.6217], ["O", 0.5862, 0.7905, 0.7083], ["N", 0.593, 0.8843, 0.659], ["N", 0.4979, 0.6775, 0.7567], ["O", 0.1257, 0.2739, 0.9603], ["Si", 0.4063, 0.6689, 0.7852], ["Ti", 0.3764, 0.4681, 0.7538], ["O", 0.6567, 0.9718, 0.7508], ["Ti", 0.8355, 0.5154, 0.8572], ["O", 0.1514, 0.4461, 0.6153], ["O", 0.004, 0.2014, 0.7031], ["Si", 0.8819, 0.5482, 0.735], ["N", 0.2659, 0.0995, 0.6179], ["N", 0.6623, 0.8194, 0.9607], ["N", 0.0617, 0.9937, 0.9647], ["O", 0.3299, 0.2344, 0.9645], ["O", 0.7447, 0.4842, 0.6636], ["O", 0.8964, 0.0559, 0.7972], ["Ti", 0.7966, 0.1254, 0.7845], ["Si", 0.6811, 0.6875, 0.9483], ["Ti", 0.2635, 0.4077, 0.8248], ["O", 0.2981, 0.1221, 0.7158], ["O", 0.3942, 0.6727, 0.6198], ["O", 0.4575, 0.288, 0.6725], ["O", 0.5779, 0.5, 0.6294], ["N", 0.5633, 0.5251, 0.96], ["O", 0.9711, 0.4783, 0.7242], ["Si", 0.4478, 0.4158, 0.6528], ["O", 0.6598, 0.297, 0.6175], ["Si", 0.7718, 0.4076, 0.797], ["O", 0.5961, 0.3197, 0.8048], ["Ti", 0.5884, 0.919, 0.938], ["O", 0.7103, 0.6893, 0.9158], ["Si", 0.8297, 0.7703, 0.8918], ["Ti", 0.4278, 0.8259, 0.6394], ["Si", 0.0351, 0.4373, 0.6384], ["O", 0.1974, 0.9848, 0.8721], ["O", 0.1492, 0.2388, 0.8141], ["O", 0.0172, 0.9368, 0.7648], ["N", 0.7718, 0.459, 0.7631], ["Si", 0.1335, 0.5193, 0.86], ["O", 0.2842, 0.6221, 0.8749], ["O", 0.95, 0.2806, 0.6511], ["Si", 0.5128, 0.322, 0.837], ["N", 0.404, 0.1472, 0.8343], ["O", 0.4944, 0.3896, 0.9058], ["O", 0.3079, 0.7223, 0.9667], ["Si", 0.0046, 0.3208, 0.9466], ["O", 0.8531, 0.533, 0.8181], ["O", 0.055, 0.1164, 0.8806], ["N", 0.0322, 0.1381, 0.6163], ["N", 0.3353, 0.4884, 0.7892], ["Si", 0.1127, 0.0235, 0.8947], ["O", 0.3278, 0.018, 0.6663]]}, "definitions": "The barrier for holes is the channel's valence edge less the insulator's, and that for electrons is the insulator's conduction edge less the channel's. By our own rule, the glass's valence edge passes over one filled level for every 20 anions, which in oxides usually puts it 0.2 to 0.7 eV under the highest, and with nitrogen can put it further. Its conduction edge passes over up to as many empty levels that are spread over fewer than ten atoms.", "run_times": ["r²SCAN and HSE06 on the channel's crystal (4 atoms): 11 s on 16 vCPUs (Intel Xeon).", "melt, quench and vibrations of the glass with PET-MAD, 6 runs (118 atoms): 959 to 1,704 s each on 4 vCPUs (Intel Xeon).", "r²SCAN relaxation of the glass in the DFT code, 6 runs (118 atoms): 251 to 644 s each on 16 vCPUs (Intel Xeon).", "levels of the glass in the DFT code, once with HSE06 and twice with dielectric-dependent PBE0, 6 runs (118 atoms): 392 to 620 s each on 16 vCPUs (Intel Xeon).", "melt and quench of the insulator on the channel with PET-MAD, 10 runs (302 atoms): 765 to 1,683 s each on 16 vCPUs (AMD EPYC, Intel Xeon).", "r²SCAN relaxation of the stack in the DFT code, 10 runs (392 atoms): 387 to 962 s each on 16 vCPUs (Intel Xeon)."]}